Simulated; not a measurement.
{"formula": "K4Y3PaTe8", "space_group": "R-3m", "property": "altermagnetism and spin splitting", "method": {"name": "r²SCAN+rVV10", "program": "dft", "known_error": "Its classing of a given order agreed with a second analysis for all 137 antiferromagnets in our tests, so it is as sure as the calculated order and structure."}, "notes": ["These values belong to the calculated collinear order, which may well not be the real one, and another order would have others.", "The values leave out spin–orbit coupling.", "The remaining notes are on the crystal's structure and ground state.", "Few compounds of Pa have been made, so a missing competing phase is likelier than usual.", "A partly filled 5f shell has several states in r²SCAN, and a calculation can end in one that is up to 0.1 eV per atom above the lowest, with another gap and another ranking of the magnetic orders. In our tests, r²SCAN's volumes for metals with moments on uranium, plutonium or americium ran from 6% too small to 15% too large.", "r²SCAN+rVV10 can give a metal moments that are too large, or that the real one lacks, and can choose the wrong order."], "caution": "The crystal's structure or ground state is in some doubt; see the notes after the results.", "structure": {"cell": {"a": 8.956, "c": 24.349}, "sites": [["K", "3a", 0, 0, 0], ["K", "9e", 0.5, 0, 0], ["Y", "9d", 0.5, 0, 0.5], ["Pa", "3b", 0, 0, 0.5], ["Te", "6c", 0, 0, 0.2373], ["Te", "18h", 0.1647, 0.8353, 0.0951]], "relaxed_in": "r²SCAN+rVV10", "starting_structure": "a calculated one from the Alexandria database"}, "values": {"is_altermagnet": false, "largest_spin_moment_within_a_sphere_μB": 1.44}, "ground_state": {"method": "r²SCAN+rVV10", "program": "dft", "energy_above_hull_meV_per_atom": 16, "magnetic_order": "antiferromagnetic", "kind_of_order_is_decided_in_this_method": false}, "notes_on_the_results": {"notes": ["In the calculated order, spins are opposed in 2/3 of the Pa–Pa pairs at 8.96 Å and in 2/3 at 9.62 Å. The real crystal's pattern can be another.", "It isn't an altermagnet, since a translation takes one spin's atoms to the other's, which makes the two spins' bands the same at every k-point. None of the orders that were searched is one.", "The remaining notes are on the crystal's structure and ground state.", "The moments on protactinium are the spins alone, without the orbital moment, which opposes the spin and is usually as large or larger. The real moments on protactinium, and their order, may be quite different, and in many such metals they vanish.", "The magnetic order is undecided, since the states that were compared may fill their orbitals differently.", "The ground state's Fermi level lies about 0.4 eV above a gap of about 1.4 eV, with 4 electrons between them for every 32 atoms. DFT can miss strong correlation in the 5f bands of protactinium, so the real states at the Fermi level may be quite different."]}}